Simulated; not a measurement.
{"material": "Pnma CaZrO₃(001) on Pm-3m NiAl(110)", "what": "A dielectric film's permittivity, and the inverse capacitance of its ideal interface, calculated in r²SCAN+rVV10", "check_against_measurements": "The interface capacitance from this method failed its check against measurements, so it is only an ideal, abrupt interface's and shouldn't be taken for a real device's. On six measured capacitors it did worse than guessing, being about 60 m²/F too low for two of amorphous Al₂O₃, for which sapphire stood in, and from 7 too low to 9 too high for the others. The permittivities were far better than guessing, but also missed the bars that were set beforehand: the static one through a few crystals with soft modes, and the electronic one narrowly.", "cell": {"method": "Both lattices are from r²SCAN+rVV10 in VASP, and the electrode is strained to fit the film. This is the pair's smallest fit, whose faces needn't be those that would grow. The learned potential PET-MAD, with D3's dispersion, relaxed 32 placings and chose the endings and how the two lie. r²SCAN+rVV10 in our DFT code then relaxed the stack to 0.01 eV/Å, within any symmetry that it nearly had, and with the electrode's last 3 Å held where that potential left it. The DFT runs have no spin. It wasn't searched for unstable modes, and nothing tests whether the two would react.", "film": {"bulk_lattice_lengths_A": [5.766, 7.999, 5.572], "atoms": 90, "thickness_between_outer_atoms_A": 24.0, "plane_at_the_interface_before_relaxing": "3 O"}, "electrode": {"bulk_lattice_lengths_A": [2.857, 2.857, 2.857], "atoms": 40, "thickness_between_outer_atoms_A": 8.4, "plane_at_the_interface_before_relaxing": "4 Ni and 4 Al", "strain_in_the_plane": "+0.9% and −1.0%"}, "shortest_distance_across": "1.81 Å, from the electrode's Al to the film's O"}, "definitions": "The permittivity is along the film's normal. For a film of thickness t, 1/C per area is t/(ε ε₀) plus this one interface's inverse capacitance, and a capacitor's other interface adds its own. t counts from where the film would begin if all its atoms had the density of its middle, and each Å by which that plane is moved into the film adds 11.29/ε m²/F. A negative value only means that the film acts thinner than t. The added oxide thickness is the same quantity in Å of SiO₂. The electrode's imperfect screening is included. A small part of that, the Fermi level's rise within its bands, was worked out from its levels outside the program. Here t counts from 1.34 Å above the electrode's highest atom. Our DFT code's own output counts t from the input's dielectric_boundary, midway between the two sides, and lacks that small part, so it prints another value.", "with_relaxed_ions": {"method": "r²SCAN+rVV10, on 5×3 k-points with 0.15 eV of Gaussian smearing. A charged sheet over the film draws in 3×10¹² electrons per cm², and the values come from a straight line through the potential's change in the film. The ions relax in its field, at 0 K, with the film free along its normal and in shear but clamped in its plane. Constant forces cancel those that the first relaxation left.", "program": "Our DFT code (PAW, 500 eV)", "known_error": "The permittivity was a median of 4% from measurements at room temperature, on 39 crystals, but four of the five measured above 30 came out 18 to 110% too high. The inverse capacitance failed its check, and in trials on about 40 stacks a thicker film, a tighter relaxation or an electrode's finer k-mesh moved it by up to 0.8 m²/F, but for one that then fell into another structure.", "warnings": ["Some of these results are doubtful; see the notes after them."], "errors_from_the_lines_bend_and_any_leak_alone": {"permittivity": 0.8, "inverse_capacitance_m2_per_F": 0.1}, "static_permittivity": 28.9, "inverse_interface_capacitance_m2_per_F": 0.3, "added_oxide_thickness_A": 0.1, "notes_on_the_results": {"warnings": ["The gate stack's results may be inaccurate because the permittivity varies by 2.9% near the middle of the film. Use a thicker film of one material."]}}, "with_frozen_ions": {"method": "r²SCAN+rVV10, on 5×3 k-points with 0.15 eV of Gaussian smearing. A charged sheet over the film draws in 3×10¹² electrons per cm², and the values come from a straight line through the potential's change in the film. The ions are frozen.", "program": "Our DFT code (PAW, 500 eV)", "known_error": "The permittivity was 5% too high on average, against 36 measured crystals. This inverse capacitance wasn't compared with measurements. A k-mesh twice as fine moved it by up to 0.3 m²/F on ten electrodes. VASP repeated it within 0.5 on five of the six stacks that had a value in both codes.", "errors_from_the_lines_bend_and_any_leak_alone": {"permittivity": 0.003, "inverse_capacitance_m2_per_F": 0.02}, "electronic_permittivity": 4.29, "inverse_interface_capacitance_m2_per_F": 0.9, "added_oxide_thickness_A": 0.3}, "bulk_crystal": {"method": "The dielectric response of the film's bulk crystal in r²SCAN+rVV10, along the film's normal, at 0 K and in a fixed cell", "program": "our DFT code", "known_error": "Against measurements, the electronic value was 5% too high on average (41 crystals). The static one was a median of 5% off (43), but up to 60% too high where a mode is soft, and over three times too high in rutile.", "warnings": ["Some of these results are doubtful; see the notes after them."], "pressure_at_this_lattice_GPa": -0.7, "static_permittivity": 29.0, "electronic_permittivity": 4.29, "notes_on_the_results": {"warnings": ["The static dielectric tensor may be off by 0.2% because a polar mode is soft. Rerun with .accuracy('high') and without any SCF tolerance, then compare the two tensors."]}}, "structure": {"about": "As relaxed above. The first 90 atoms are the film's.", "cell_in_the_plane_A": [[5.766, 0.0], [0.0, 7.999]], "symbols": "O O O Ca Zr Zr Ca O O O O O O Ca Zr Zr Ca O O O O O O Ca Zr Zr Ca O O O O O O Ca Zr Zr Ca O O O O O O Ca Zr Zr Ca O O O O O O Ca Zr Zr Ca O O O O O O Ca Zr Zr Ca O O O O O O Ca Zr Zr Ca O O O O O O Ca Zr Zr Ca O O O Ni Al Ni Al Ni Al Ni Al Ni Al Ni Al Ni Al Ni Al Ni Al Ni Al Ni Al Ni Al Ni Al Ni Al Ni Al Ni Al Ni Al Ni Al Ni Al Ni Al", "positions_A": "2.04 3.94 40.15; 2.04 0.06 40.15; 5.55 6.00 39.95; 3.14 2.00 39.42; 0.29 7.93 39.32; 0.29 4.07 39.32; 3.19 6.00 39.63; 5.52 2.00 39.35; 4.12 4.35 38.21; 4.12 7.64 38.21; 1.06 4.36 37.52; 1.06 7.64 37.52; 2.61 2.00 37.20; 5.46 6.00 36.60; 2.94 0.00 36.58; 2.94 3.99 36.58; 0.34 2.00 36.43; 3.12 6.00 35.98; 4.60 3.51 35.43; 4.60 0.49 35.43; 1.74 3.52 34.87; 1.74 0.48 34.87; 0.26 6.00 34.37; 3.21 2.00 33.85; 0.04 0.00 33.76; 0.04 3.99 33.76; 2.61 6.00 33.70; 5.55 2.00 33.15; 4.06 4.46 32.67; 4.06 7.53 32.67; 1.18 4.46 32.08; 1.18 7.53 32.08; 2.67 2.00 31.59; 5.49 6.00 31.06; 2.92 0.00 30.99; 2.92 4.00 30.99; 0.34 2.00 30.90; 3.15 6.00 30.38; 4.64 3.54 29.89; 4.64 0.46 29.89; 1.76 3.54 29.30; 1.76 0.46 29.30; 0.27 6.00 28.81; 3.22 2.00 28.29; 0.03 0.00 28.21; 0.03 4.00 28.21; 2.61 6.00 28.13; 5.55 2.00 27.61; 4.07 4.46 27.11; 4.07 7.54 27.11; 1.18 4.46 26.52; 1.18 7.54 26.52; 2.67 2.00 26.04; 5.49 6.00 25.51; 2.91 0.00 25.43; 2.91 3.99 25.43; 0.34 2.00 25.36; 3.16 6.00 24.83; 4.65 3.53 24.34; 4.65 0.46 24.34; 1.76 3.53 23.75; 1.76 0.47 23.75; 0.27 6.00 23.24; 3.20 2.00 22.70; 0.02 0.00 22.65; 0.02 4.00 22.65; 2.60 6.00 22.58; 5.56 2.00 22.03; 4.04 4.45 21.59; 4.04 7.55 21.59; 1.21 4.45 20.97; 1.21 7.55 20.97; 2.71 2.00 20.39; 5.49 6.00 19.96; 2.91 7.98 19.86; 2.91 4.02 19.86; 0.34 2.00 19.79; 3.14 6.00 19.27; 4.84 3.80 18.99; 4.84 0.20 18.99; 1.89 3.61 18.07; 1.89 0.39 18.07; 0.38 6.00 17.64; 3.09 2.00 16.81; 5.75 0.00 17.23; 5.75 4.00 17.23; 2.72 6.00 17.01; 5.49 2.00 17.06; 4.02 4.24 16.17; 4.02 7.75 16.17; 5.53 2.00 6.15; 1.20 8.00 6.00; 5.53 8.00 8.11; 1.20 2.00 8.06; 5.52 2.00 10.08; 1.20 0.00 10.10; 5.51 8.00 12.13; 1.18 2.00 12.08; 5.54 2.00 14.04; 1.23 8.03 14.12; 5.53 6.00 6.15; 1.20 4.00 6.00; 5.53 4.00 8.11; 1.20 6.00 8.06; 5.51 6.00 10.07; 1.20 4.00 10.10; 5.51 4.00 12.13; 1.18 6.00 12.02; 5.66 6.00 14.00; 1.23 3.96 14.12; 2.64 2.00 6.15; 4.09 8.00 6.00; 2.64 8.00 8.11; 4.08 2.00 8.06; 2.65 2.00 10.10; 4.09 8.00 10.11; 2.66 0.00 12.10; 4.11 2.00 12.12; 2.64 2.00 13.94; 4.05 7.95 14.37; 2.64 6.00 6.15; 4.09 4.00 6.00; 2.64 4.00 8.11; 4.08 6.00 8.06; 2.66 6.00 10.09; 4.09 4.00 10.11; 2.66 4.00 12.10; 4.10 6.00 12.16; 2.53 6.00 13.91; 4.05 4.04 14.37"}, "run_times": ["structure search with the learned potential PET-MAD and D3 (130 atoms): 253 s on 16 vCPUs (AMD EPYC).", "r²SCAN+rVV10 relaxation of the stack in our DFT code (130 atoms): 533 s on 16 vCPUs (AMD EPYC).", "r²SCAN+rVV10 gating of the stack with frozen ions in our DFT code (130 atoms): 634 s on 16 vCPUs (AMD EPYC).", "r²SCAN+rVV10 gating of the stack with relaxed ions in our DFT code (130 atoms): 1,184 s on 32 vCPUs (AMD EPYC).", "r²SCAN+rVV10 dielectric response of the bulk crystal in our DFT code (20 atoms): 109 s on 16 vCPUs (AMD EPYC)."]}